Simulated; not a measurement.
{"formula": "ZrSnSeS3", "space_group": "Pmn2_1", "property": "effective masses", "method": {"name": "r²SCAN+rVV10 without spin–orbit coupling or phonons, as the bare bands' conductivity masses, averaged over each edge's carriers at 300 K", "program": "The DFT code and BoltzTraP2 26.3.1"}, "notes": ["The layers lie in the ab plane.", "A carrier's mass is the harmonic mean over directions.", "The distance to the next band is the least at one k-point, among the states within 0.1 eV of the edge.", "Spin–orbit coupling on its heavy atoms can change the masses markedly.", "Coordinates of k are in the reciprocal axes of the conventional cell."], "caution": "Some of these results are doubtful; see the notes after them.", "structure": {"cell": {"a": 3.697, "b": 6.5, "c": 12.033}, "sites": [["Zr", "2a", 0, 0.0896, 0], ["Sn", "2a", 0, 0.4218, 0.4836], ["Se", "2a", 0, 0.7507, 0.8563], ["S", "2a", 0, 0.0858, 0.611], ["S", "2a", 0, 0.4298, 0.1096], ["S", "2a", 0, 0.7633, 0.3734]], "relaxed_in": "r²SCAN+rVV10", "starting_structure": "a calculated one from the Open Quantum Materials Database"}, "values": {"electron_mass_mₑ": 0.53, "electron_masses_by_direction_mₑ": {"along b": 0.29, "along a": 0.48, "along c": 6.1}, "electron_mass_within_layers_mₑ": 0.36, "electron_density_of_states_mass_mₑ": 1.3, "effective_density_of_conduction_states_at_300_K_per_cm3": 3.7e+19, "conduction_bottom_at": "near k = (0.47, 0.5, 0)", "distance_to_the_next_conduction_band_eV": 0.0, "hole_mass_mₑ": 1.2, "hole_masses_by_direction_mₑ": {"along c": 0.48, "along a": 2.3, "along b": 9.9}, "hole_mass_within_layers_mₑ": 3.7, "hole_density_of_states_mass_mₑ": 3.2, "effective_density_of_valence_states_at_300_K_per_cm3": 1.4e+20, "valence_top_at": "near k = (0, 0.2, 0)", "distance_to_the_next_valence_band_eV": 0.04}, "ground_state": {"method": "r²SCAN+rVV10", "program": "dft", "energy_above_hull_meV_per_atom": 78, "magnetic_order": "none"}, "notes_on_the_results": {"notes": ["The gap of these bands, 0.34 eV, is well under HSE06's with spin–orbit coupling, 0.76, so a light band's mass is probably too light.", "The remaining notes are on the crystal's structure and ground state.", "In r²SCAN+rVV10, a gap as narrow as this crystal's is often half the real one, or less."], "on_the_method": {"known_error": "These bands' gap is far from HSE06's, which our tests don't cover, and a light band's mass can then be off by a factor of two or more."}}, "run_times": {"this_property": ["r²SCAN+rVV10 single point with band energies, 6 runs (12 atoms, 80 k-points): from 11 s (bands at 45 k-points) to 25 s (bands at 320 k-points) on 16 vCPUs (AMD EPYC), summing to 2.0 min.", "r²SCAN+rVV10 single point with band energies (12 atoms, 80 k-points, bands at 2 k-points): 17 s on 4 vCPUs (AMD EPYC).", "BoltzTraP2, band interpolation and Boltzmann transport (12 atoms, 7 bands, 720 irreducible k-points): 25 s on 4 vCPUs (AMD EPYC).", "Together these used 35 vCPU-minutes."]}}